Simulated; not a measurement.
{"formula": "Nb3Mo5", "space_group": "Imm2", "property": "plasma frequency and Fermi velocity", "method": {"name": "r²SCAN", "program": "The DFT code and BoltzTraP2 26.3.1", "known_error": "In our tests on 28 metals, its plasma frequencies missed the measured ones by 13% in the median and were mostly too high, most of all in the magnets Fe and FeSn, at 1.7 and 2.6 times the measured."}, "notes": ["BoltzTraP2 interpolated the bands from 4873 irreducible k-points. The sums over the Fermi surface are at 300 K, without spin–orbit coupling. The plasma frequency is Drude's, unscreened. All electrons are taken to have one mean free path λ, which isn't calculated. Correlations that make electrons heavier are left out."], "values": {"plasma_frequency_eV": 6.94, "rms_fermi_velocity_1e5_m_per_s": 7.94, "resistivity_times_mean_free_path_1e-16_ohm_m2": 8.54, "lowest_plasma_frequency_eV": 5.98, "highest_plasma_frequency_eV": 7.39, "resistivity_times_mean_free_path_along_best_axis_1e-16_ohm_m2": 7.46, "resistivity_times_mean_free_path_along_worst_axis_1e-16_ohm_m2": 11.6}, "structure": {"cell": {"a": 3.201, "b": 4.521, "c": 18.159}, "sites": [["Nb", "2a", 0, 0, 0], ["Nb", "2a", 0, 0, 0.2453], ["Nb", "2b", 0, 0.5, 0.3694], ["Mo", "2a", 0, 0, 0.4968], ["Mo", "2a", 0, 0, 0.7436], ["Mo", "2b", 0, 0.5, 0.1221], ["Mo", "2b", 0, 0.5, 0.6213], ["Mo", "2b", 0, 0.5, 0.8739]], "relaxed_in": "r²SCAN", "starting_structure": "a calculated one from the Alexandria database"}, "ground_state": {"method": "r²SCAN", "program": "dft", "energy_above_hull_meV_per_atom": 14, "magnetic_order": "none"}, "notes_on_the_results": {"notes": ["The plasma frequency is 7.39 eV along b, 7.35 along a and 5.98 along c, with a root mean square of 6.94. On their own k-mesh, these sums have 0.48 states per eV and atom at the Fermi level.", "The resistivity times λ is 7.46 × 10⁻¹⁶ Ω m² along b, 7.66 along a and 11.6 along c, with a harmonic mean of 8.54."]}, "run_times": {"this_property": ["r²SCAN single point with band energies (8 atoms, 400 k-points, bands at 103 k-points): 40 s on 4 vCPUs (Intel Xeon).", "r²SCAN single point with band energies, 12 runs (8 atoms, 400 k-points): from 24 s (bands at 282 k-points) to 44 s (bands at 1,218 k-points) on 16 vCPUs (Intel Xeon), summing to 7.2 min.", "BoltzTraP2, band interpolation and Boltzmann transport, 4 runs (8 atoms, 8 bands): from 10 s (103 irreducible k-points) to 29 s (1,728 irreducible k-points) on 4 vCPUs (AMD EPYC), summing to 69 s.", "BoltzTraP2, band interpolation and Boltzmann transport (8 atoms, 8 bands, 4,873 irreducible k-points): 88 s on 32 vCPUs (Intel Xeon).", "Together these used 2.8 vCPU-hours."]}}